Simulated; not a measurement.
{"formula": "Ba2H3I", "space_group": "P-3m1", "property": "effective masses", "method": {"name": "r²SCAN without spin–orbit coupling or phonons, as the bare bands' conductivity masses, averaged over each edge's carriers at 300 K", "program": "The DFT code and BoltzTraP2 26.3.1", "known_error": "In our tests against HSE06 with spin–orbit coupling, r²SCAN's mean masses were 8% off for the electrons of 12 semiconductors and 13% off for the holes of nine, which were mostly too light."}, "notes": ["A carrier's mass is the harmonic mean over directions.", "The distance to the next band is the least at one k-point, among the states within 0.1 eV of the edge.", "The remaining notes are on the crystal's structure and ground state.", "The gap in r²SCAN is typically 20 to 30% too narrow, by our tests."], "values": {"electron_mass_mₑ": 0.5, "electron_masses_by_direction_mₑ": {"in the ab plane": 0.5, "along c": 0.49}, "electron_density_of_states_mass_mₑ": 1.2, "effective_density_of_conduction_states_at_300_K_per_cm3": 3.2e+19, "conduction_bottom_at": "L", "distance_to_the_next_conduction_band_eV": 0.51, "hole_mass_mₑ": 0.49, "hole_masses_by_direction_mₑ": {"in the ab plane": 0.33, "along c": 36}, "hole_density_of_states_mass_mₑ": 1.0, "effective_density_of_valence_states_at_300_K_per_cm3": 2.5e+19, "valence_top_at": "A", "distance_to_the_next_valence_band_eV": 2.1}, "structure": {"cell": {"a": 4.511, "c": 8.094}, "sites": [["Ba", "2d", "1/3", "2/3", 0.184], ["H", "1a", 0, 0, 0], ["H", "2d", "1/3", "2/3", 0.8564], ["I", "1b", 0, 0, 0.5]], "relaxed_in": "r²SCAN", "starting_structure": "a calculated one from the Materials Project"}, "ground_state": {"method": "r²SCAN", "program": "dft", "energy_above_hull_meV_per_atom": 0, "magnetic_order": "none"}, "run_times": {"this_property": ["r²SCAN single point with band energies, 4 runs (6 atoms, 75 k-points): from 8 s (bands at 50 k-points) to 16 s (bands at 260 k-points) on 4 vCPUs (AMD EPYC), summing to 43 s.", "r²SCAN single point with band energies, 2 runs (6 atoms, 75 k-points, bands at 320 k-points): 8 to 10 s each on 16 vCPUs (AMD EPYC).", "BoltzTraP2, band interpolation and Boltzmann transport (6 atoms, 3 bands, 604 irreducible k-points): 45 s on 4 vCPUs (Intel Xeon).", "Together these used 11 vCPU-minutes."]}}